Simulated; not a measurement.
{"title": "Selective deposition: binding and first reactions of MoOCl₄ [tetrachlorooxomolybdenum] on bare CoSi₂(111), ending in a Si–Co–Si trilayer", "notation": "A star marks what is bound to the surface.", "series": [{"series": "Selective deposition: MoOCl₄ [tetrachlorooxomolybdenum] on each surface", "what_changes": "the surface"}, {"series": "Selective deposition: each precursor on bare CoSi₂(111), ending in a Si–Co–Si trilayer", "what_changes": "the precursor"}], "method": {"slab": "The slab was cut from the bulk crystal, with 3 Si–Co–Si trilayers. The lowest is held at the bulk's places. For this record DFT relaxed all but the 27 held atoms of the slab's 81 (Co₂₇Si₅₄), in a periodic cell of 11.26 by 11.26 Å at 120° (1.10 nm²) that is 27.5 Å high.", "dft": "Plane-wave PAW DFT in our DFT code, with a cutoff of 540 eV (around which the plane waves fade out), a 3×3 mesh of k-points shifted from Γ by 0.5 and 0.5 of a step, Gaussian smearing of 0.2 eV and a dipole correction. Each gas is one molecule in a box, at the same cutoff. Structures were converged on r²SCAN+rVV10's own forces, to 0.03 eV/Å unless a doubt says otherwise, by our optimiser, in which a learned potential only chooses the next point. Each energy is then a single point with a search for lower electronic states, magnetic ones included. The values in optB88-vdW, rev-vdW-DF2 and RPBE are such single points on r²SCAN+rVV10's structures, and not those methods' own minima or saddles. RPBE has no dispersion term, so can put a state that dispersion binds, as it does a large adsorbed molecule, far too high.", "search_for_poses": "Poses of the whole molecule were proposed by the learned potential PET-MAD-S 1.6.0 and another learned potential, from 208 starts and by brief heating. DFT relaxed 6 of the lowest. The bound state is the lowest that stayed whole, of those and of the reactions' own starts, and a lower one may exist.", "search_for_reactions": "The sorts of reaction were chosen by rule, from the molecule's groups and the face's sites. Each was searched with the potential PET-MAD (PET-MAD-S 1.6, learned from r²SCAN without spin), with D3(BJ) added, from many docked starts at a few sites of each kind and from the lowest poses, by climbing from half-made bonds and by driving them. DFT followed the likeliest paths of the likeliest sorts, going by their tops and by how firmly their products are held. A product is its own path's, and a lower one may lie at another site. A saddle has a negative curvature in DFT, and was followed down on both sides. No barrier was searched for between the gas, the bound state and a path's own start. A lower path, or another reaction altogether, may exist.", "warnings": "The optimiser's points go through the program's interface for dynamics, which can warn of a trajectory's energy whenever the search jumps to an unrelated structure. A real change of electronic state at a given structure shows against its single point, and is then listed as a doubt.", "states": "All of these are r²SCAN+rVV10's, unless a key names another method. An atom's number is its place in the cell, and a bonded neighbour is any atom within about 1.3 times the sum of the covalent radii, which at a saddle can be a mere contact. Energies count from the surface before the step, with any arriving gas far away. An imaginary wavenumber is from DFT's curvature along a direction that the optimiser's model gave, so its size is a lower limit. Atoms' moments are Hirshfeld's. Where a molecule has no bound empty level, its LUMO is a state of its box. The dipole is the whole cell's, and is positive where its positive end is on top. Lists of vibrations hold the other atoms still, and so can give a smaller imaginary one. Positions are those of the molecule and the atoms that hold it, with the vacuum along +z."}, "known_errors": ["This method's transition states missed our check against measurements: r²SCAN+rVV10 put 18 of 19, mostly of small molecules on silicon and metals, lower against the gas than experiments do, and was off by 0.38 eV on average (76% of their mean size, or 3.7 decades in a rate at 250 °C), and rev-vdW-DF2 by 0.30 eV (59%). A second check judged r²SCAN+rVV10's mean errors by pass marks that we fixed beforehand. Its measurements are mostly of small molecules, and its desorptions mostly of weakly bound ones, near 200 K. The 55 free-energy barriers to desorption from metals were 22% off, mostly too high, which passes, but is no better than guessing one value for all (rev-vdW-DF2 was 30% off, mostly too low, and misses). Without Au and Ag r²SCAN+rVV10's error is 32%, which would miss. The 31 on bare oxides and graphite were 18% off, which passes (rev-vdW-DF2 was 29% off, and misses). The 20 prefactors of desorption were 1.5 decades off, mostly too high, which only just passes, but is no better than guessing one value for all. The 16 free-energy barriers to a first reaction on metals were 26% off, mostly too low, which misses (rev-vdW-DF2 was 26% off, mostly too low, and misses). The 14 free-energy barriers to a layer's decomposition on metals were 51% off, mostly too high, which misses, and is no better than guessing one value for all (rev-vdW-DF2 was 50% off, and misses). The worst was four times too high, in a perfect layer that left its fragments no free site, and 3 more layers gave no value. The 10 chances that a precursor reacts at a collision were 4.2 decades off, too high in 8, which misses, and is no better than guessing one value for all (rev-vdW-DF2 was 4.0 decades off, too high in 8, and misses). About half of those references are our estimates from the dose that saturates a face, whereas the calculation is for its best site. The 12 chances that H₂ or CH₄ reacts at a collision with a metal were 1.6 decades off, too high in 12, which passes (rev-vdW-DF2 was 1.0 decades off, too high in 10, and passes). The 43 full layers' densities were 27% off, which misses. On metals the outcome was right for 42 of 43 molecules that react on heating, and 18 of 27 that leave whole, which misses. Another 5 of its slowest cases hadn't ended. No rate was checked for a precursor of Mo, Ru or Hf, on a native oxide, or for any precursor on a layer.", "In r²SCAN+rVV10, 39 bound states moved by 0.02 eV on average (1% of the binding), and by 0.2 eV at most. The tops of 34 fastest reactions moved by 0.11 eV (11% of the barrier): four were lower by 0.1 to 0.5 eV, and three were higher, the worst by 0.8 and 1.2 eV. Once a slower reaction's top fell by 0.5 eV, which made it the fastest. Both searches share their potentials and their rules for sites, so they can miss the same path.", "Four cases with cobalt's spin, three of them on its oxide, were repeated in VASP as r²SCAN+rVV10 single points. Of their 14 energies, 12 agree within 0.03 eV (by 1% of their mean size, on average). The other two are 0.4 and 1.1 eV higher in VASP (32% and 24%), which kept another spin in the first, and probably another electronic state in the second. Two repeats on the metal didn't finish.", "Outside the rates, energies are electronic ones, extrapolated to no smearing, with no zero-point, thermal or entropy terms and no spin–orbit coupling. They hold for this slab and coverage, and the slab's size wasn't varied for this case.", "The face is one ideal slab, without steps, defects or impurities other than any that its description names, and it carries one such molecule in each cell.", "These are calculated steps on ideal slabs, and no forecast of whether or where a film grows, even where the methods agree. A rule that we built on such steps called 22 of 50 published cases of selective deposition rightly (44%), where always saying “no selectivity” gets 25."], "doubts": ["Some of these results are doubtful; see the notes after them."], "binding": {"value": {"quantity": "adsorption energy, which is negative where it binds. With its sign turned it's the barrier to desorption, if none lies in the way of adsorption", "eV": {"r²SCAN+rVV10": -3.3, "optB88-vdW": -2.24, "rev-vdW-DF2": -2.3, "RPBE": -0.63}, "agreement": "The slab's 3 methods with dispersion agree on the sign, and span 1.06 eV, or 32% of r²SCAN+rVV10's value. RPBE, without dispersion, has the same sign as r²SCAN+rVV10."}, "relaxed_poses_above_the_lowest_in_r²SCAN+rVV10_eV": "0.00 (it reacted), 0.54 (it reacted), 1.24 (it reacted), 1.24 (it reacted), 1.28, 1.60. These are the relaxations' own energies, before any search for a lower magnetic state.", "held_by": "1 bond between its O and the face's Si, 3 bonds between its Cl and the face's Si, 1 bond between its Mo and the face's Si and 2 bonds between its Cl and the face's Co", "shortest_distances_Å": {"its O to the face's Si": 1.67, "its Cl to the face's Si": 2.24, "its Mo to the face's Si": 2.64}, "its_most_stretched_bond": "Mo–Cl, by 22%", "states": {"the surface alone": {"bonded_neighbours_Å": {"Si75": "Co64 2.26, Co67 2.26, Co66 2.27, Si55 2.60, Si63 2.60, Si57 2.61", "Si78": "Co67 2.26, Co70 2.27, Co69 2.27, Si58 2.60, Si57 2.60, Si60 2.61"}, "bader_charges_e": {"Si75": 0.41, "Si78": 0.41}, "work_function_eV": 5.33, "dipole_e_Å": -0.06}, "the free molecule": {"bonded_neighbours_Å": {"Mo82": "O83 1.65, Cl87 2.29, Cl84 2.29, Cl86 2.29, Cl85 2.29", "O83": "Mo82 1.65", "Cl85": "Mo82 2.29"}, "bader_charges_e": {"Mo82": 2.39, "O83": -0.65, "Cl85": -0.44}, "homo_lumo_gap_eV": {"r²SCAN+rVV10": 1.66}}, "the bound molecule": {"bonded_neighbours_Å": {"Si75": "Cl85 2.24, Co64 2.26, Co66 2.27, Co67 2.31, Si57 2.54, Si55 2.62, Si63 2.64", "Si78": "O83 1.67, Co69 2.28, Co70 2.33, Co67 2.33, Si57 2.58, Si60 2.59, Si58 2.61", "Mo82": "O83 1.90, Cl84 2.31, Cl85 2.47, Cl86 2.59, Cl87 2.79, Si76 2.64", "O83": "Si78 1.67, Mo82 1.90", "Cl85": "Si75 2.24, Mo82 2.47"}, "bader_charges_e": {"Si75": 0.82, "Si78": 1.18, "Mo82": 1.62, "O83": -1.32, "Cl85": -0.66, "sum over the atoms from the gas": -2.09}, "moments_muB": {"cell": 1.97, "Si75": -0.01, "Si78": 0.01, "Mo82": 1.72, "O83": 0.09, "Cl85": 0.03}, "work_function_eV": 5.57, "dipole_e_Å": -0.23}}, "vibrations": {"method": "r²SCAN+rVV10, harmonic, with imaginary wavenumbers written as negative", "moving_atoms": "Cl4MoOSi4", "zero_point_energy_less_the_reactants_eV": 0.03, "wavenumbers_per_cm": [750, 574, 402, 381, 371, 361, 355, 344, 318, 314, 313, 286, 282, 247, 233, 221, 211, 203, 185, 170, 166, 140, 137, 110, 102, 93, 81, 78, 63, 49]}, "positions_Å": "Si55 -3.78 17.33 12.13; Si57 -1.87 14.09 12.18; Si58 0.07 17.30 12.10; Si60 1.90 14.04 12.13; Si63 -5.64 14.06 12.12; Co64 -5.59 16.22 12.90; Co66 -3.75 12.98 12.86; Co67 -1.86 16.27 12.81; Co68 -3.80 19.49 13.10; Co69 -0.01 12.98 12.83; Co70 1.94 16.21 12.73; Co71 0.00 19.46 13.05; Si75 -3.72 15.14 13.57; Si76 -1.89 18.35 13.41; Si78 0.04 15.14 13.56; Si79 1.97 18.30 13.48; Mo82 -1.30 16.83 15.48; O83 -0.03 15.44 15.20; Cl84 -1.48 17.35 17.71; Cl85 -3.23 15.31 15.76; Cl86 0.55 18.63 15.32; Cl87 -3.05 19.00 15.31"}, "reactions": [{"sort": "scission of its Mo–Cl bond", "equation": "MoOCl₄ → MoOCl₃* + Cl*", "reacting_bonds": {"where_the_path's_search_began": "with the molecule's Mo brought to a Co atom bonded to seven Si, and its Cl to a Co atom bonded to seven Si", "bonds_to_break": ["Mo82–Cl85"], "pairs_that_the_search_drew_together": ["Mo82–Co71", "Cl85–Co68"]}, "outcome": "One saddle was found on the path. DFT relaxed another start to a lower form of the product than the path's end, and that gives the reaction energy. No way to it was joined.", "doubts": ["Some of these results are doubtful; see the notes after them."], "values": [{"quantity": "barrier, from the bound molecule to the highest saddle", "eV": {"r²SCAN+rVV10": 0.17, "optB88-vdW": 0.02, "rev-vdW-DF2": 0.09, "RPBE": 0.12}, "agreement": "The slab's 3 methods with dispersion span 0.15 eV, or 88% of r²SCAN+rVV10's value."}, {"quantity": "energy of the highest saddle, from the reactants apart", "eV": {"r²SCAN+rVV10": -3.13, "optB88-vdW": -2.23, "rev-vdW-DF2": -2.22, "RPBE": -0.51}, "agreement": "The slab's 3 methods with dispersion agree on the sign, and span 0.91 eV, or 29% of r²SCAN+rVV10's value. RPBE, without dispersion, has the same sign as r²SCAN+rVV10."}, {"quantity": "reaction energy with all the products on the surface, from the reactants apart", "eV": {"r²SCAN+rVV10": -3.89, "optB88-vdW": -2.92, "rev-vdW-DF2": -3.08, "RPBE": -1.26}, "agreement": "The slab's 3 methods with dispersion agree on the sign, and span 0.97 eV, or 25% of r²SCAN+rVV10's value. RPBE, without dispersion, has the same sign as r²SCAN+rVV10."}], "notes": ["In the potential, 5 of the 17 paths that were found reached the product with no saddle."], "states": [{"state": "the path's start", "is": "a minimum", "energy_eV": -3.16, "lengths_Å": {"Mo82–Cl85": 2.64, "Mo82–Co71": 2.84, "Cl85–Co68": 2.35}, "bonded_neighbours_Å": {"Co68": "Si76 2.28, Si77 2.30, Si73 2.32, Si56 2.35, Si55 2.35, Si59 2.37, Si49 2.44, Cl85 2.35", "Co71": "O83 2.21, Si76 2.26, Si62 2.30, Si59 2.30, Si80 2.30, Si52 2.31, Si58 2.33, Si79 2.35", "Mo82": "O83 1.93, Cl86 2.31, Cl87 2.53, Cl84 2.58, Cl85 2.64, Si76 2.48", "Cl85": "Co68 2.35, Mo82 2.64, Si76 2.65"}, "bader_charges_e": {"Co68": -0.65, "Co71": -0.84, "Mo82": 1.56, "Cl85": -0.53, "sum over the atoms from the gas": -2.15}, "moments_muB": {"cell": 1.74, "Co68": -0.03, "Co71": 0.04, "Mo82": 1.59, "Cl85": 0.04}, "work_function_eV": 5.74, "dipole_e_Å": -0.34, "other_bonds_since_the_reactants": "Co71–O83, Si76–Mo82, Si76–Cl85, Si78–Cl84, Si79–O83 and Si80–Cl87 formed"}, {"state": "the saddle", "is": "a saddle", "energy_eV": -3.13, "lengths_Å": {"Mo82–Cl85": 2.82, "Mo82–Co71": 2.79, "Cl85–Co68": 2.34}, "imaginary_wavenumber_per_cm": 92, "bonded_neighbours_Å": {"Co68": "Si76 2.29, Si55 2.31, Si73 2.31, Si77 2.32, Si56 2.34, Si59 2.35, Si49 2.38, Cl85 2.34", "Co71": "O83 2.13, Si76 2.30, Si59 2.30, Si80 2.31, Si62 2.32, Si58 2.32, Si52 2.33, Si79 2.35", "Mo82": "O83 1.93, Cl86 2.30, Cl87 2.55, Cl84 2.56, Cl85 2.82, Si76 2.46", "Cl85": "Co68 2.34, Si77 2.70, Mo82 2.82"}, "bader_charges_e": {"Co68": -0.72, "Co71": -0.78, "Mo82": 1.52, "Cl85": -0.53, "sum over the atoms from the gas": -2.21}, "moments_muB": {"cell": 1.75, "Co68": -0.02, "Co71": 0.05, "Mo82": 1.57, "Cl85": 0.03}, "work_function_eV": 5.71, "dipole_e_Å": -0.32, "other_bonds_since_the_reactants": "Co71–O83, Si76–Mo82, Si77–Cl85, Si78–Cl84, Si79–O83 and Si80–Cl87 formed"}, {"state": "the path's end", "is": "a minimum", "energy_eV": -3.5, "lengths_Å": {"Mo82–Cl85": 3.81, "Mo82–Co71": 2.76, "Cl85–Co68": 2.44}, "bonded_neighbours_Å": {"Co68": "Si76 2.26, Si73 2.30, Si55 2.31, Si77 2.32, Si56 2.33, Si59 2.35, Si49 2.36, Cl85 2.44", "Co71": "O83 2.09, Si58 2.31, Si80 2.31, Si59 2.32, Si62 2.32, Si76 2.33, Si79 2.34, Si52 2.35", "Mo82": "O83 1.95, Cl86 2.29, Cl87 2.52, Cl84 2.53, Si76 2.43", "Cl85": "Si77 2.15, Co68 2.44"}, "bader_charges_e": {"Co68": -0.78, "Co71": -0.72, "Mo82": 1.42, "Cl85": -0.68, "sum over the atoms from the gas": -2.48}, "moments_muB": {"cell": 1.81, "Co68": -0.01, "Co71": -0.03, "Mo82": 1.67, "Cl85": 0.0}, "work_function_eV": 5.48, "dipole_e_Å": -0.19, "other_bonds_since_the_reactants": "Co71–O83, Si76–Mo82, Si77–Cl85, Si78–Cl84, Si79–O83 and Si80–Cl87 formed"}, {"state": "the products together on the surface", "bonded_neighbours_Å": {"Co68": "Si77 2.28, Si76 2.34, Si59 2.35, Si73 2.36, Si55 2.41, Si56 2.42, Si49 2.53, Cl85 2.47", "Co71": "Si76 2.29, Si62 2.30, Si52 2.30, Si59 2.31, Si80 2.32, Si79 2.32, Si58 2.33", "Mo82": "O83 2.04, Cl86 2.37, Cl84 2.60, Cl87 2.69, Si80 2.48, Si76 2.57, Si59 2.63, Si77 2.67", "Cl85": "Si73 2.10, Co68 2.47"}, "bader_charges_e": {"Co68": -0.6, "Co71": -0.93, "Mo82": 1.23, "Cl85": -0.68}, "moments_muB": {"cell": 0.59, "Co68": 0.15, "Co71": 0.03, "Mo82": 0.51, "Cl85": 0.0}, "work_function_eV": 5.72, "dipole_e_Å": -0.33}], "vibrations_at_its_top": {"method": "r²SCAN+rVV10, harmonic, with imaginary wavenumbers written as negative", "moving_atoms": "Cl4MoOSi5", "zero_point_energy_less_the_reactants_eV": 0.02, "wavenumbers_per_cm": [778, 503, 427, 383, 368, 343, 335, 330, 318, 312, 303, 301, 294, 289, 276, 273, 261, 221, 216, 206, 201, 185, 168, 161, 147, 141, 128, 100, 92, 85, 65, 56, -89]}, "positions_Å": {"the saddle": "Co68 1.87 9.69 13.08; Co71 5.64 9.67 12.96; Si76 3.75 8.43 13.42; Si77 1.86 11.95 13.61; Si78 5.57 5.46 13.52; Si79 7.62 8.54 13.54; Si80 5.58 11.87 13.64; Mo82 4.88 8.95 15.55; O83 6.64 9.11 14.76; Cl84 5.25 6.42 15.59; Cl85 2.24 9.95 15.38; Cl86 4.35 8.71 17.77; Cl87 5.23 11.46 15.81", "the products together on the surface": "Si52 5.63 9.75 10.60; Si58 5.66 7.62 12.13; Si59 3.69 10.85 12.14; Si62 7.51 10.83 12.11; Co68 1.92 9.79 13.26; Co71 5.61 9.82 12.90; Co72 3.82 12.98 13.07; Si73 -0.11 8.59 13.48; Si76 3.86 8.55 13.66; Si77 1.71 12.01 13.74; Si79 7.53 8.66 13.50; Si80 5.87 11.97 13.73; Mo82 3.89 10.87 14.75; O83 2.89 12.64 14.73; Cl84 4.64 8.57 15.70; Cl85 0.78 9.07 15.32; Cl86 2.96 10.86 16.93; Cl87 6.05 11.98 15.91"}, "notes_on_the_results": {"doubts": ["Another proposed path, which might be lower, came to nothing in DFT. The path has a hump, at which no saddle was found."]}}, {"sort": "scission of its Mo–O bond", "equation": "MoOCl₄ → MoCl₄* + O*", "reacting_bonds": {"where_the_path's_search_began": "with the molecule's Mo brought to a Si atom bonded to three Co and three Si, and its O to a Co atom bonded to seven Si", "bonds_to_break": ["Mo82–O83"], "pairs_that_the_search_drew_together": ["Mo82–Si76", "O83–Co68"]}, "outcome": "One saddle was found on the path.", "values": [{"quantity": "barrier, from the bound molecule to the highest saddle", "eV": {"r²SCAN+rVV10": 0.92, "optB88-vdW": 0.6, "rev-vdW-DF2": 0.67, "RPBE": 0.6}, "agreement": "The slab's 3 methods with dispersion span 0.32 eV, or 35% of r²SCAN+rVV10's value."}, {"quantity": "energy of the highest saddle, from the reactants apart", "eV": {"r²SCAN+rVV10": -2.38, "optB88-vdW": -1.64, "rev-vdW-DF2": -1.64, "RPBE": -0.02}, "agreement": "The slab's 3 methods with dispersion agree on the sign, and span 0.74 eV, or 31% of r²SCAN+rVV10's value."}, {"quantity": "reaction energy with all the products on the surface, from the reactants apart", "eV": {"r²SCAN+rVV10": -2.5, "optB88-vdW": -1.9, "rev-vdW-DF2": -1.86, "RPBE": -0.18}, "agreement": "The slab's 3 methods with dispersion agree on the sign, and span 0.64 eV, or 26% of r²SCAN+rVV10's value. RPBE, without dispersion, has the same sign as r²SCAN+rVV10."}], "states": [{"state": "the saddle", "is": "a saddle", "energy_eV": -2.38, "lengths_Å": {"Mo82–O83": 2.82, "Mo82–Si76": 2.73, "O83–Co68": 1.93}, "imaginary_wavenumber_per_cm": 72, "bonded_neighbours_Å": {"Co68": "O83 1.93, Si77 2.29, Si73 2.30, Si56 2.30, Si55 2.34, Si59 2.38, Si49 2.41, Si76 2.42", "Si76": "O83 1.61, Co71 2.21, Co67 2.24, Co68 2.42, Si58 2.62, Si59 2.66, Si55 2.81, Cl87 2.65, Mo82 2.73", "Mo82": "Cl85 2.30, Cl87 2.35, Cl86 2.38, Cl84 2.55, Si76 2.73", "O83": "Si76 1.61, Co68 1.93"}, "bader_charges_e": {"Co68": -0.49, "Si76": 1.5, "Mo82": 1.48, "O83": -1.39, "sum over the atoms from the gas": -2.22}, "moments_muB": {"cell": 1.59, "Co68": -0.03, "Si76": -0.01, "Mo82": 1.39, "O83": 0.0}, "work_function_eV": 5.56, "dipole_e_Å": -0.23, "other_bonds_since_the_reactants": "Si75–Cl84, Si76–Cl87 and Si78–Cl86 formed"}, {"state": "the path's end", "is": "a minimum", "energy_eV": -2.5, "lengths_Å": {"Mo82–O83": 3.37, "Mo82–Si76": 2.81, "O83–Co68": 1.86}, "bonded_neighbours_Å": {"Co68": "O83 1.86, Si77 2.30, Si56 2.30, Si73 2.31, Si55 2.35, Si59 2.38, Si49 2.40", "Si76": "O83 1.61, Co71 2.22, Co67 2.34, Cl87 2.33, Si58 2.73, Si59 2.90", "Mo82": "Cl85 2.29, Cl87 2.40, Cl86 2.41, Cl84 2.46", "O83": "Si76 1.61, Co68 1.86"}, "bader_charges_e": {"Co68": -0.42, "Si76": 1.63, "Mo82": 1.37, "O83": -1.4, "sum over the atoms from the gas": -2.42}, "moments_muB": {"cell": 1.34, "Co68": -0.03, "Si76": -0.02, "Mo82": 1.21, "O83": -0.01}, "work_function_eV": 5.27, "dipole_e_Å": -0.04, "other_bonds_since_the_reactants": "Si75–Cl84, Si76–O83, Si76–Cl87 and Si78–Cl86 formed"}]}], "rates": {"about": "Rates are by transition-state theory, from each named method's energies on r²SCAN+rVV10's structures, with a value for each temperature. The spread is the range of the methods' logarithms. rev-vdW-DF2 and optB88-vdW are close kin, so their agreement shows little. Gases are ideal, with their translation, rigid rotation, symmetry number and spin. Calculated vibrations are r²SCAN+rVV10's harmonic ones, of the whole molecule and of the surface's light atoms that it engages. A small imaginary one counts as real, and any under 50 cm⁻¹ is raised to that. Estimated vibrations come from a rule of ours, which turns a gas's rigid motions into soft vibrations and is fitted to calculated ones, so their prefactors are only typical ones. On 919 calculated states, most of them outside that fit, it misses the free energy's thermal part by 12% on average (about 13-fold in a rate at 280 °C), and by far more with bulky ligands, so it's shifted to match a like calculated state where there is one. Every site is taken to cover 0.2 nm², to match the calculated one, to ignore its neighbours and to trap each molecule that strikes it while it's empty. Desorption follows from that by detailed balance. “At once” marks a constant over kT/h, about 10¹³ s⁻¹, where this theory fails and no spread is given. A reaction's rate is how fast an unreacted site is converted for good, if that were its only reaction. A product can fall back until its by-product leaves, or until a further step uses it up, which is assumed to take a second. Only the time that a site spends unreacted is counted, so a rate can exceed that step's. The rate includes the wait for a molecule, so it can't exceed the collisions, and methods that all reach that limit may still differ on the barrier. Tunnelling, other conformers and a weakly bound molecule's free gliding are left out, so the spread isn't the whole error. These are single steps on an ideal face, and not rates of growth.", "celsius": [150, 250, 350, 450], "gas_pressure_Pa": 10, "log10_collisions_with_a_site_per_second": [4.2, 4.2, 4.1, 4.1], "the_whole_molecule": {"vibrations": "calculated", "entropy_of_adsorption_J_per_mol_K_at_250_C_and_1_bar": -189, "desorption": {"log10_prefactor_per_second_at_250_C": 17.8, "arrhenius_activation_energy_eV_at_250_C": {"r²SCAN+rVV10": 3.19, "rev-vdW-DF2": 2.19, "optB88-vdW": 2.13}, "log10_rate_constant_per_second": {"r²SCAN+rVV10": [-20.2, -12.9, -8.0, -4.5], "rev-vdW-DF2": [-8.4, -3.3, 0.0, 2.5], "optB88-vdW": [-7.6, -2.8, 0.5, 2.9], "spread": [12.6, 10.1, 8.5, 7.4]}}, "log10_share_of_sites_taken_if_it_did_not_react": {"r²SCAN+rVV10": [0.0, 0.0, 0.0, 0.0], "rev-vdW-DF2": [0.0, 0.0, 0.0, 0.0], "optB88-vdW": [0.0, 0.0, 0.0, 0.0], "spread": [0.0, 0.0, 0.0, 0.0]}}, "reactions": [{"equation": "MoOCl₄ → MoOCl₃* + Cl*", "note": "By r²SCAN+rVV10 at 450 °C its product mostly falls back, so its rate rests on the assumed further step, and would be higher if that is quicker, as when its parts move apart on the metal or one of them desorbs.", "vibrations": "calculated", "over_its_transition_state_from_the_bound_molecule": {"log10_prefactor_per_second_at_250_C": 12.2, "arrhenius_activation_energy_eV_at_250_C": {"r²SCAN+rVV10": 0.17, "rev-vdW-DF2": 0.08, "optB88-vdW": 0.01}, "log10_rate_constant_per_second": {"r²SCAN+rVV10": [10.2, 10.6, 10.9, 11.1], "rev-vdW-DF2": [11.2, 11.4, 11.6, 11.6], "optB88-vdW": [12.1, 12.1, 12.1, 12.1], "spread": [1.9, 1.5, 1.2, 1.0]}}, "log10_reverse_rate_constant_per_second": {"r²SCAN+rVV10": [4.0, 5.7, 6.8, 7.7], "rev-vdW-DF2": [2.8, 4.7, 6.0, 7.0], "optB88-vdW": [4.8, 6.3, 7.4, 8.1], "spread": [2.0, 1.6, 1.4, 1.1]}, "log10_rate_of_first_reaching_its_product_per_site_per_second": {"r²SCAN+rVV10": [4.2, 4.2, 4.1, 4.1], "rev-vdW-DF2": [4.2, 4.2, 4.1, 4.1], "optB88-vdW": [4.2, 4.2, 4.1, 4.1], "spread": [0.0, 0.0, 0.0, 0.0]}, "log10_rate_per_site_per_second_if_it_were_the_only_reaction": {"r²SCAN+rVV10": [4.2, 4.1, 3.8, 3.3], "rev-vdW-DF2": [4.2, 4.2, 4.1, 4.0], "optB88-vdW": [4.2, 4.1, 4.0, 3.7], "spread": [0.0, 0.1, 0.3, 0.7]}}, {"equation": "MoOCl₄ → MoCl₄* + O*", "note": "By r²SCAN+rVV10 at 150 °C its product mostly falls back, so its rate rests on the assumed further step, and would be higher if that is quicker, as when its parts move apart on the metal or one of them desorbs.", "vibrations": "calculated and estimated", "over_its_transition_state_from_the_bound_molecule": {"log10_prefactor_per_second_at_250_C": 12.2, "log10_rate_constant_per_second": {"r²SCAN+rVV10": [1.3, 3.4, 4.8, 5.8], "rev-vdW-DF2": [4.3, 5.8, 6.9, 7.6], "optB88-vdW": [5.1, 6.5, 7.4, 8.1], "spread": [3.8, 3.1, 2.6, 2.3]}}, "log10_rate_per_site_per_second_if_it_were_the_only_reaction": {"r²SCAN+rVV10": [-9.9, -8.1, -6.8, -5.9], "rev-vdW-DF2": [-5.6, -4.6, -3.9, -3.4], "optB88-vdW": [-4.5, -3.7, -3.1, -2.8], "spread": [5.4, 4.4, 3.7, 3.1]}}]}, "notes_on_the_results": {"doubts": ["The bound molecule has a bond far longer than in the gas (Mo–Cl, by 22%), so it's only loosely called whole.", "The search for poses also met a reacted state (MoOCl₄ → MoOCl₂* + Cl* + Cl*) at about -4.3 eV in r²SCAN+rVV10, below the bound molecule and every product on the surface that is given. No path to it is given, so the molecule may be held more firmly than these values and rates suggest."]}, "run_times": ["placing of the adsorbate's starts, by geometry alone: 2 s on 4 vCPUs (Intel Xeon).", "relaxations with a learned potential, and not DFT, 2 runs (87 atoms): 2 to 21 s each on one shared H100.", "anneals by molecular dynamics, and relaxations with a learned potential, and not DFT, 3 runs (87 atoms): 13 to 48 s each on one shared H100.", "search for poses with the learned potential PET-MAD-S 1.6.0 and D3 (87 atoms): 1,289 s on 16 vCPUs (AMD EPYC).", "r²SCAN+rVV10 relaxation in our DFT code, with the learned potential PET-MAD choosing the steps, 9 runs (81 to 87 atoms): 180 to 1,489 s each on 16 vCPUs (AMD EPYC, Intel Xeon).", "r²SCAN+rVV10 single point in our DFT code, with a search for lower electronic states, 15 runs (81 to 87 atoms): 355 to 2,186 s each on 16 vCPUs (AMD EPYC, Intel Xeon).", "r²SCAN+rVV10 relaxation of a molecule in our DFT code, with the learned potential PET-MAD choosing the steps (6 atoms): 19 s on 8 vCPUs (AMD EPYC).", "r²SCAN+rVV10 single point of a molecule in our DFT code, with a search for lower electronic states (6 atoms): 23 s on 8 vCPUs (AMD EPYC).", "search for the step's paths with the learned potential PET-MAD and D3(BJ), 2 runs (87 atoms): 2,343 to 3,091 s each on 16 vCPUs (AMD EPYC, Intel Xeon).", "r²SCAN+rVV10 search for saddles and their ends in our DFT code, with the learned potential PET-MAD choosing the steps, 4 runs (87 atoms): 870 to 37,734 s each on 32 vCPUs (AMD EPYC, Intel Xeon).", "rev-vdW-DF2 single point of a molecule in our DFT code, with a search for lower electronic states (6 atoms): 56 s on 8 vCPUs (Intel Xeon).", "optB88-vdW single point of a molecule in our DFT code, with a search for lower electronic states (6 atoms): 19 s on 8 vCPUs (AMD EPYC).", "RPBE single point of a molecule in our DFT code, with a search for lower electronic states (6 atoms): 34 s on 8 vCPUs (Intel Xeon).", "rev-vdW-DF2 single point in our DFT code, with a search for lower electronic states, 3 runs (81 to 87 atoms): 285 to 651 s each on 16 vCPUs (AMD EPYC, Intel Xeon).", "optB88-vdW single point in our DFT code, with a search for lower electronic states, 3 runs (81 to 87 atoms): 228 to 296 s each on 16 vCPUs (AMD EPYC).", "RPBE single point in our DFT code, with a search for lower electronic states, 3 runs (81 to 87 atoms): 210 to 663 s each on 16 vCPUs (AMD EPYC, Intel Xeon).", "rev-vdW-DF2 single points on 3 structures in our DFT code, with a search for lower electronic states, 2 runs (87 atoms): 1,051 to 1,354 s each on 16 vCPUs (AMD EPYC, Intel Xeon).", "optB88-vdW single points on 3 structures in our DFT code, with a search for lower electronic states, 2 runs (87 atoms): 1,144 to 3,150 s each on 16 vCPUs (Intel Xeon).", "RPBE single points on 3 structures in our DFT code, with a search for lower electronic states, 2 runs (87 atoms): 594 to 2,342 s each on 16 vCPUs (AMD EPYC, Intel Xeon).", "r²SCAN+rVV10 force constants by finite differences in our DFT code, 7 runs (81 to 87 atoms): 585 to 8,129 s each on 16 vCPUs (AMD EPYC, Intel Xeon).", "r²SCAN+rVV10 force constants by finite differences in our DFT code (6 atoms): 155 s on 8 vCPUs (AMD EPYC)."]}